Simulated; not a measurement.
{"formula": "Sr3Cr2Ge3O12", "space_group": "Ia-3d", "property": "relaxed structure and formation energy", "method": {"name": "r²SCAN+U (U = 1 eV on Cr)", "program": "dft", "known_error": "On oxides and halides with a U in our tests, it missed measured formation enthalpies by 0.03 eV per atom and volumes by 1% on average. Its competing phases and elements may have used any of our builds. Put on one zero, their energies agreed within 0.13 meV per atom in nine of ten, but about one magnetic run in fifty ended in another state."}, "notes": ["A learned potential took the relaxation's first steps, and DFT finished it. No distortion of lower symmetry was looked for, except any that an order of spins or orbitals brings, so the crystal may be unstable against one.", "The hull is built from a list of measured and predicted phases of these elements, in the same method. Most of those were relaxed by a learned potential and then loosely by DFT, which in a few left the potential's cell as it was.", "The energies of the metals with a U, and of O₂, F₂ and Cl₂, each have a shift that is fitted to measured formation enthalpies.", "The formation energy is relative to fcc Sr (ferromagnetic in r²SCAN, unlike the real metal; the moments lower that metal by about 8 meV per Sr atom), Cr's fitted energy, diamond Ge and O₂'s fitted energy.", "Our list of phases has no other structure of this formula, so none was compared.", "In our tests on oxides, the gap in r²SCAN with a U missed measured ones by 0.5 eV on average, and was about as often too wide as too narrow.", "r²SCAN+U can choose the wrong magnetic order, or give one to a crystal that really has none."], "values": {"formation_energy_eV_per_atom": -2.557, "energy_above_hull_meV_per_atom": 0, "band_gap_eV": 3.33, "gap_is_direct": false, "least_direct_gap_eV": 3.35, "density_g_per_cm3": 5.19, "volume_Å3_per_atom": 12.42, "magnetic_order": "antiferromagnetic", "kind_of_order_is_decided_in_this_method": true, "net_moment_μB_per_formula_unit": 0.0, "dimensions_of_bonding": 3, "is_polar": false, "nearest_neighbours_Å": {"Ge–O": 1.77, "Cr–O": 2.02, "Sr–O": 2.47}, "neighbours": {"Sr": "8 O (4 at 2.47 and 4 at 2.62 Å)", "Cr": "6 O at 2.02 Å [CrO₆ octahedron]", "Ge": "4 O at 1.77 Å [GeO₄ tetrahedron, angles 104 to 113°]", "O": "1 Ge at 1.77 Å, 1 Cr at 2.02 Å (Ge–O–Cr 135°) and 2 Sr at 2.47 and 2.62 Å"}, "shortest_distances_of_other_pairs_Å": {"Sr–Ge": 3.14, "Sr–Cr": 3.51, "Cr–Ge": 3.51, "Sr–Sr": 3.85, "Ge–Ge": 3.85}, "lowest_mixture_of_other_formulas": [{"formula": "SrGeO3", "space_group": "P-1", "share_of_atoms": 0.75, "formation_energy_eV_per_atom": -2.61, "structure_is_from": "the Materials Project"}, {"formula": "Cr2O3", "space_group": "R-3c", "share_of_atoms": 0.25, "formation_energy_eV_per_atom": -2.375, "structure_is_from": "the Materials Project"}], "energy_above_that_mixture_meV_per_atom": -6}, "structure": {"cell": {"a": 12.573}, "sites": [["Sr", "24c", 0.125, 0, 0.25], ["Cr", "16a", 0, 0, 0], ["Ge", "24d", 0.375, 0, 0.25], ["O", "96h", 0.0377, 0.0463, 0.6493]], "relaxed_in": "r²SCAN+U (U = 1 eV on Cr)", "before_relaxation": {"source": "a guess, made by putting other elements into a known structure and scaling its cell", "space_group": "Ia-3d", "cell": {"a": 12.664}, "sites": [["Sr", "24c", 0.125, 0, 0.25], ["Cr", "16a", 0, 0, 0], ["Ge", "24d", 0.375, 0, 0.25], ["O", "96h", 0.0332, 0.0495, 0.6516]]}}, "notes_on_the_results": {"notes": ["Through its 8 O, Sr shares edges with 4 Sr, 4 Cr and 2 Ge, and corners with 4 Ge. Through its 6 O, Cr shares edges with 6 Sr, and corners with 6 Ge. Through its 4 O, Ge shares edges with 2 Sr, and corners with 4 Sr and 4 Cr.", "Occupations of the d shells' natural orbitals, out of 1 for each spin, with U = 1 eV on Cr: Cr, majority 0.98 × 3, 0.29 × 2 and minority 0.22 × 2, 0.09 × 2, 0.08.", "The band gap is indirect, from H to Γ. The least direct gap lies at H."]}, "run_times": {"relaxation_and_ground_state": ["The learned potential PET-OMat, first guess at the structure, which DFT may not use (80 atoms): 15 s on 4 vCPUs (AMD EPYC).", "r²SCAN+U single point, 19 runs (spin-polarised): from 16 s to 2.1 min (both of those: 80 atoms, 2×2×2 k-mesh, light settings) on 16 vCPUs (Intel Xeon), summing to 14 min.", "r²SCAN+U relaxation (80 atoms, 3×3×3 k-mesh, spin-polarised, 5 steps): 39 s on 16 vCPUs (Intel Xeon).", "r²SCAN+U single point (80 atoms, 2×2×2 k-mesh, light settings): 63 s on 4 vCPUs (Intel Xeon).", "r²SCAN+U single point with band energies, 2 runs (80 atoms, 4×4×4 k-mesh, spin-polarised): 70 s (bands at 8 k-points) and 77 s (bands at 4 k-points) on 16 vCPUs (Intel Xeon).", "Together these used 4.6 vCPU-hours."]}}